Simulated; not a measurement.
{"formula": "Ba2Pd5In3", "space_group": "Ibam", "property": "orbital make-up of the electronic states", "method": {"name": "r²SCAN, with Löwdin's projections of the states", "program": "our DFT code", "known_error": "In our tests on 61 crystals, our DFT code and VASP agreed within 0.05 eV on a centre and 1 point on a share nine times in ten, but another choice of orbitals often changes a share by 10 to 60% of itself, and typically moves a centre by 0.1 eV, or by 0.3 for an early metal's d and 0.7 for a metal's p."}, "notes": ["Our DFT code projects the states on free atoms' orbitals, made orthogonal by Löwdin's method, and our own script averages over energy, so counts and shares are approximate.", "A shell's centre is the mean energy of the middle 80% of its filled states, over all its element's atoms, and its marks are the means around their 10% and 90% points. Its count includes its share of the bonds, so a formally empty shell has one too.", "Energies are from the Fermi level, and states are counted down to −12 eV, or −17 for Ba 5p, In 5s and In 5p. A shell may have gaps between its marks, so its centre is a mean and needn't be a level. Weight in a distant band can pull a mark far out, and the centre too.", "Densities of states are of both spins, and are converged to about 5%, except beside narrow peaks and in dips. Those at the Fermi level are averaged over about 0.1 eV, so beside a steep edge they take in its tail.", "The rest of the states lies in shells that aren't named, such as most elements' outer s, or in no orbital, as between the atoms. Most metals' empty p shells aren't projected on, so their neighbours' counts and shares take in part of that weight.", "The empty d shell of Ba is projected on for the shares, and not for the counts.", "The d shell of Ba is wide enough to take in part of the neighbours' states, so its weight at the Fermi level can be too high.", "These states are calculated without spin–orbit coupling, which would split Ba 5p and In 5p."], "values": {"filled_shells": {"Ba 5p": {"electrons_per_atom": 5.9, "centre_eV": -13.55, "lower_mark_eV": -13.7, "upper_mark_eV": -13.0}, "Pd 4d": {"electrons_per_atom": 9.5, "centre_eV": -2.72, "lower_mark_eV": -3.7, "upper_mark_eV": -1.5}, "In 5s": {"electrons_per_atom": 1.3, "centre_eV": -5.63, "lower_mark_eV": -7.2, "upper_mark_eV": -1.3}, "In 5p": {"electrons_per_atom": 2.1, "centre_eV": -2.53, "lower_mark_eV": -5.8, "upper_mark_eV": -0.4}}, "states_at_the_fermi_level_per_eV_per_atom": 0.44, "mean_states_per_eV_per_atom_in_ranges_from_the_fermi_level": {"−1.5 to 0 eV": 0.54, "−0.3 to 0 eV": 0.36, "0 to 0.3 eV": 0.48, "0 to 1.5 eV": 0.51}, "shares_at_the_fermi_level_percent": {"In 5p": 40, "Pd 4d": 26, "Ba 5d": 16, "In 5s": 5, "the rest": 13}, "states_at_the_fermi_level_per_eV_per_atom_of_its_element": {"Ba 5d": 0.35, "Pd 4d": 0.23, "In 5s": 0.077, "In 5p": 0.58}}, "structure": {"cell": {"a": 11.066, "b": 13.136, "c": 6.494}, "sites": [["Ba", "8j", 0.2363, 0.1275, 0], ["Pd", "4a", 0, 0, 0.25], ["Pd", "8g", 0, 0.2833, 0.25], ["Pd", "8j", 0.1573, 0.3878, 0], ["In", "4b", 0.5, 0, 0.25], ["In", "8j", 0.0978, 0.8608, 0]], "relaxed_in": "r²SCAN", "starting_structure": "a calculated one from the Alexandria database"}, "ground_state": {"method": "r²SCAN", "program": "our DFT code", "energy_above_hull_meV_per_atom": 75, "magnetic_order": "none"}, "notes_on_the_results": {"notes": ["Within 1.5 eV of the Fermi level the density of states, per eV and atom and averaged over about 0.1 eV, is highest (1.38) at the lower end of that range. Within 1.5 eV of the Fermi level it is lowest (0.35) at −0.20 eV."]}, "run_times": {"this_property": ["Our DFT code, r²SCAN single point with density of states, 2 runs (20 atoms, 7×7×7 k-mesh, 12×12×12 k-mesh for the density of states): 4.4 to 5.2 min each on 16 vCPUs (Intel Xeon).", "Of these, the runs added for the analysis of the shells (methods run: r²SCAN) used 83 vCPU-minutes.", "Of these, the runs added for the analysis of the Fermi level (methods run: r²SCAN) used 71 vCPU-minutes.", "A calculation may also rest on runs that weren't added for it."]}}